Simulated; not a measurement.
{"formula": "Bi3FeO6", "space_group": "Cmc2_1", "property": "altermagnetism and spin splitting", "method": {"name": "r²SCAN+U (U = 2.5 eV on Fe)", "program": "dft", "known_error": "Its classing of a given order agreed with a second analysis for all 137 antiferromagnets in our tests, and r²SCAN overstated the largest splitting by 40% in the one metal that we set against photoemission (Yang et al., arXiv:2405.12575)."}, "notes": ["These values belong to the calculated collinear order, which may well not be the real one, and another order would have others.", "In the calculated order, spins are opposed in all of the Fe–Fe pairs at 5.33 Å and in none at 5.50 Å. The real crystal's pattern can be another.", "A mean splitting is over a k-mesh with points where symmetry allows no splitting, which in our tests made it typically 5% too low, and can hide most of a small one.", "The remaining notes are on the crystal's structure and ground state.", "In our tests on oxides, the gap in r²SCAN with a U missed measured ones by 0.5 eV on average, and was about as often too wide as too narrow.", "With spin–orbit coupling a gap in r²SCAN+U is usually too narrow, so it needn't be nearer the real one than the gap without.", "r²SCAN+U can choose the wrong magnetic order, or give one to a crystal that really has none."], "structure": {"cell": {"a": 9.512, "b": 11.786, "c": 5.503}, "sites": [["Bi", "4a", 0, 0.1028, 0], ["Bi", "8b", 0.193, 0.3836, -0.0132], ["Fe", "4a", 0, 0.3063, 0.54], ["O", "4a", 0, 0.2744, 0.2079], ["O", "4a", 0, 0.4421, 0.7199], ["O", "8b", 0.1526, 0.034, 0.252], ["O", "8b", 0.1631, 0.2468, 0.7009]], "relaxed_in": "r²SCAN+U (U = 2.5 eV on Fe)", "starting_structure": "a calculated one from the Alexandria database"}, "values": {"is_altermagnet": true, "largest_spin_moment_within_a_sphere_μB": 3.71, "wave_type": "d", "mean_splitting_in_the_top_1_eV_of_filled_states_eV": 0.027, "mean_splitting_in_the_bottom_1_eV_of_empty_states_eV": 0.016, "largest_splitting_in_those_filled_states_eV": 0.139, "is_clearly_below_other_sorts_of_order": false, "best_other_order_less_best_altermagnet_meV_per_magnetic_atom": null}, "ground_state": {"method": "r²SCAN+U", "program": "dft", "energy_above_hull_meV_per_atom": 70, "magnetic_order": "antiferromagnetic"}, "notes_on_the_results": {"notes": ["It is an altermagnet, of d-wave type. No translation or inversion takes one spin's atoms to the other's, but a twofold screw rotation does. So the two spins' bands are split, with a sign that changes across two surfaces through Γ. Of the orders that were searched, the best that isn't an altermagnet came out no higher than it. That compares the best order of each sort on the structure and k-points of the search's rougher runs, and so leaves out what each gains by relaxing. Some planes of its magnetic atoms lie 4.8 Å apart, and with the spins reversed in every other period across those it would be no altermagnet. With no atom moved, that order lies 3.5 meV per Fe higher.", "The splittings leave out spin–orbit coupling, and are between each band and the same band of the other spin at its k-point. The largest splitting found in the top 1 eV of the filled states is 0.14 eV, between −0.99 and −0.85 eV from the valence top, at a point near k = (0, 0.33, 0.25). Bands are paired in order of energy, which understates a splitting where they cross. Here k is in the reciprocal axes of the conventional cell."]}, "run_times": {"this_property": ["r²SCAN+U single point (20 atoms, 32 k-points, spin-polarised): 1.8 min on 4 vCPUs (AMD EPYC).", "r²SCAN+U single point (40 atoms, 16 k-points, spin-polarised): 52 s on 16 vCPUs (AMD EPYC).", "Together these used 21 vCPU-minutes."]}}